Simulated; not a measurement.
{"formula": "BaZn2Si2", "space_group": "I4/mmm", "property": "Seebeck coefficient against doping and temperature", "of": {"carriers": "holes"}, "method": {"name": "Boltzmann equation at a constant relaxation time, on r²SCAN's bands with spin–orbit coupling", "program": "The DFT code and BoltzTraP2 26.3.1", "known_error": "In our tests on six undoped semimetals at 300 K, it had the wrong sign in four, and missed the measured coefficients by 9 to 177 μV/K. In later tests with the DFT code on ScAs and WSi₂, whose bands overlap by over 1 eV, it had the right signs, and missed their small coefficients by up to 7 μV/K. Our only test on a doped crystal whose bands overlap by over 0.1 eV in r²SCAN was Cu₃SbSe₄, which is really a semiconductor, and there it missed measured coefficients by up to 340 μV/K."}, "notes": ["Each mass is that of one parabolic band with as many holes and the same conductivity or Seebeck coefficient. Those are of the holes alone, and count the undoped crystal's own among them.", "The values without an axis are for grains of all orientations side by side.", "While one sign of carrier conducts, the coefficient depends on how the relaxation time changes with energy, and not on its length. The second set of values has scattering in proportion to the density of states, which in doped crystals missed measurements by more, nearly always falling short, and sometimes had the wrong sign. Among undoped semimetals it had the measured sign in CoSi, NbP, NbAs, TaAs and ScAs, but on r²SCAN's bands not in Fe₂VAl.", "Doping only moves the Fermi level in the static crystal's bands, which is crude at 10²¹ per cm³. Phonon drag and polarons are left out, and whether the crystal can be so doped or so heated isn't calculated."], "caution": "Some of these results are doubtful; see the notes after them.", "structure": {"cell": {"a": 4.492, "c": 10.128}, "sites": [["Ba", "2a", 0, 0, 0], ["Zn", "4d", 0, 0.5, 0.25], ["Si", "4e", 0, 0, 0.3794]], "relaxed_in": "r²SCAN", "starting_structure": "a calculated one from the Materials Project"}, "values": {"seebeck_coefficient_microvolt_per_K": null}, "ground_state": {"method": "r²SCAN", "program": "dft", "energy_above_hull_meV_per_atom": 0, "magnetic_order": "none"}, "notes_on_the_results": {"notes": ["The interpolation misses further points by about 14 meV, which is more than our check allows. So the figures are only a guide, and aren't counted as this crystal's values.", "The undoped crystal's own electrons and holes change the coefficient by 10 μV/K or more up to 10²¹ per cm³ at 300 K, up to 10²¹ at 600 K and up to 10²¹ at 900 K, and the second set's often at heavier doping and lower temperature too. Those values, of which some even have their sign reversed, hang on the overlap, and on giving electrons and holes the same relaxation time. r²SCAN can close a real gap.", "The bands have an overlap of 1.48 eV, against an overlap of 1.38 eV without spin–orbit coupling. A narrow gap or an overlap can change much with the method, and these results with it.", "Within 0.3 eV of their top, the valence bands have maxima at a point near k = (0.04, 0, 1) (one valley). Here k is in the reciprocal axes of the conventional cell. Valleys with a barrier of under 15 meV between them count as one.", "BoltzTraP2 interpolated the bands from 757 k-points that symmetry leaves distinct, and misses further points in and around the overlap by about 14 meV.", "If the real crystal has a gap, even HSE06 may leave it too narrow or closed, since the structure was relaxed without one, which can move the bonds that set it.", "The undoped values hang on the overlap, and the coefficient above all on the assumption that electrons and holes have the same relaxation time. At 300, 600 and 900 K the two sets disagree even in its sign, so the bands alone don't settle it.", "The highest power factor is sought among the dopings of 10¹⁷ to 10²¹ per cm³ that give the coefficient the carriers' own sign, and leave the Fermi level within 0.5 eV of the overlap. At 300, 600 and 900 K its coefficient is under 100 μV/K in size, so the carriers' own conduction of heat would leave a poor thermoelectric.", "The remaining notes are on the crystal's structure and ground state.", "Learned potentials relaxed some other structures of this formula and put them higher, and DFT didn't calculate them, so one may still be lower."]}, "run_times": {"this_property": ["r²SCAN+SOC single point with band energies, 4 runs (5 atoms, 512 k-points): from 12 s (bands at 48 k-points) to 23 s (bands at 262 k-points) on 16 vCPUs (AMD EPYC), summing to 78 s.", "BoltzTraP2, band interpolation and Boltzmann transport (5 atoms, 7 bands, 757 irreducible k-points): 32 s on 4 vCPUs (AMD EPYC).", "BoltzTraP2, band interpolation and search for valleys (5 atoms, 7 bands, 757 irreducible k-points): 27 s on 4 vCPUs (AMD EPYC).", "Together these used 25 vCPU-minutes."]}}